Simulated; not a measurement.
{"step": "Mo(NH3)Cl* → Mo(NH3)* + Cl*", "face": "β-Mo₂N(001)", "about": "Part of a network of reactions for the thermal atomic layer deposition of Mo2N on itself. The slab was cut from the crystal at rev-vdW-DF2's lattice (a = 4.244, c = 7.987 Å), and is 10.3 Å thick, with its lowest 67% of atoms held and Mo and N outermost. In rev-vdW-DF2 it had the lowest surface energy of 12 endings with the film's own formula, of 8 low-index faces that aren't polar, each in its smallest cell. In rev-vdW-DF2's tests of this slab with Cl, CO and an adatom, a finer k-mesh than the energies' moved an energy of adsorption by up to 0.03 eV (1.3%), a wider cell (where the site was the same) by 0.01 eV (0.4%), and more held layers by 0.01 eV (0.6%), where the percentages are of those energies' mean size. In rev-vdW-DF2 3.5% of the bulk crystal's phonon modes are imaginary, down to 125i cm⁻¹, so it may distort, though this slab didn't. By that functional's static energies this ending would take up more N wherever the film is stable, so a lone fragment here binds to a face that would probably be partly covered. Vibrations are taken on a rigid slab, so by the reduced mass the stretch of a bond to one of its N, other than H's, can be a quarter or more too low. The film is taken to be this form of the crystal, though it may grow in another, or be amorphous.", "method": "Plane-wave PAW DFT in our DFT code. rev-vdW-DF2 made the structures and vibrations, from starts that learned potentials proposed, and r²SCAN+rVV10, optB88-vdW and RPBE are single points on those structures. optB88-vdW is close kin to rev-vdW-DF2, so their agreement shows little, and RPBE has no dispersion, so it binds large fragments too weakly. A star marks what is adsorbed. Each fragment is alone in its cell on a clean face, where a film that grows is crowded and rough. Energies are electronic, with no zero-point energy unless they say so. The slab is Mo72N36, with its lowest 72 atoms held, in a cell of 1.08 nm² by 27.5 Å, with a dipole correction. Its k-mesh is 2×2 shifted for structures and 3×3 shifted for energies, which are extrapolated from a Gaussian smearing of 0.2 eV. Each energy had a search for lower electronic states. rev-vdW-DF2's also tested for a magnet, and the other methods have spin only where it found one. Wavenumbers are with the slab held still, so by the reduced mass the stretch of a bond to one of its atoms is too low, by up to about half where that atom is much the lighter. Reactants and products are each at their lowest found, and apart, from runs that aren't among those timed here. Atoms count as bonded within 1.22 times the sum of their covalent radii plus 0.1 Å, and hollows of different stacking aren't told apart.", "search": "The learned potential PET-MAD began 18 scans and 40 guesses with the bonds half made, and refined the lowest, which it also tried at 24 other places. Another learned potential climbed from 32 copies of the lowest tops. DFT tried 3 of the lowest paths, and a lower one may exist. Moves between sites and conformers are taken to be faster than the step. One calculator jumped between all these structures, which is the likely cause of any warning on its trajectory's energy.", "known_errors": ["Against 15 barriers of small molecules on Ru, Rh, Ir and NiAl, derived from measurements (three are those of functionals that match molecular beams, one of them RPBE), the mean absolute error was 0.41 eV (46% of the mean size) in rev-vdW-DF2, 0.50 (55%) in r²SCAN+rVV10, 0.35 (39%) in optB88-vdW and 0.16 (18%) in RPBE. On average rev-vdW-DF2 put the 7 from the gas 0.56 eV (77%) too low, the 5 splittings on the surface 0.29 eV (31%) too low and the 3 recombinations 0.28 eV (22%) too high. In rev-vdW-DF2, 29 differences between them of over 0.2 eV (0.87 on average) were 58% off, and 86% had the right sign. So rev-vdW-DF2 missed our pass mark (0.2 eV and 25%, with differences under 50% off and 85% right in sign). RPBE met it. Trends between faces are barely tested. No measured case had a halogen, a precursor or a large ligand, or was on Mo or a silicide.", "In all 26 whole reactions that were checked against tabulated enthalpies (of metal halides, carbonyls and RuO₄), all four methods put the way from the gaseous precursor to the film too far uphill, by a mean 1.6 to 1.9 eV a molecule (47% to 57% of the mean size). Their spread doesn't show this error, and how it's shared among the steps is unknown.", "A random 162 steps were searched again on PET-MAD alone, about three times as hard and from another seed. In rev-vdW-DF2 its top was over 0.1 eV lower (about 14% of a typical barrier) in 24, and that much higher in 11. Only 10 of the lower ones were converged saddles that lead to the products, and those were at most 0.5 eV lower.", "As a test of the program alone, VASP made r²SCAN+rVV10 single points on the same structures for 1099 steps of smaller fragments without spin. Its barriers differed from our DFT code's by a mean 0.004 eV (0.6% of their mean size), and by at most 0.03."], "outcome": "The top is a saddle that was converged on DFT's forces, with a negative curvature along its mode. DFT relaxations from its two sides gave the structures before and after it. Those could stop at 0.05 eV/Å, so either may be a shelf and no true minimum.", "top_above_the_reactants_eV": {"rev-vdW-DF2": 0.23, "r²SCAN+rVV10": 0.27, "optB88-vdW": 0.2, "RPBE": 0.24, "range": "0.07 eV, 30% of their mean size (0.07 eV without RPBE)"}, "reaction_energy_eV": {"rev-vdW-DF2": 0.21, "r²SCAN+rVV10": 0.32, "optB88-vdW": 0.21, "RPBE": 0.29, "range": "0.11 eV, 43% of their mean size (0.11 eV without RPBE)", "signs": "agree"}, "rates": {"about": "By transition-state theory, at kT/h over the highest in free energy of the top and the two sides, with no tunnelling, diffusion or count of equivalent paths. Where two fragments meet, a constant is per site, and is to be multiplied by both coverages. The adsorbate's atoms vibrate harmonically on a rigid slab, with imaginary modes and those under 50 cm⁻¹ raised to that, which understates the entropy of what is loosely bound.", "°C": [200, 300, 400], "forward": {"rev-vdW-DF2_zero_point_change_to_the_top_eV": -0.01, "rev-vdW-DF2_prefactor_over_the_top_at_300_°C_per_s": "4.5e+12", "log10_rate_constant_per_s": {"rev-vdW-DF2": [10.3, 10.7, 11.0], "r²SCAN+rVV10": [9.9, 10.4, 10.7], "optB88-vdW": [10.7, 11.0, 11.3], "RPBE": [10.2, 10.7, 11.0], "range": [0.8, 0.6, 0.6], "range_without_RPBE": [0.8, 0.6, 0.6]}}, "backward": {"rev-vdW-DF2_zero_point_change_to_the_top_eV": 0.0, "rev-vdW-DF2_prefactor_over_the_top_at_300_°C_per_s": "1.1e+12", "log10_rate_constant_per_s": {"rev-vdW-DF2": [11.8, 11.9, 11.9], "r²SCAN+rVV10": [12.5, 12.4, 12.4], "optB88-vdW": [12.1, 12.1, 12.1], "RPBE": [12.5, 12.4, 12.4], "range": [0.7, 0.5, 0.5], "range_without_RPBE": [0.7, 0.5, 0.5]}}}, "in_rev-vdW-DF2": {"apart": {"Mo(NH3)Cl*": "Mo to 5 Mo; Cl to 1 Mo", "Mo(NH3)*": "Mo to 5 Mo", "Cl*": "Cl to 2 Mo"}, "along_the_path": {"before": {"eV_against_the_top_on_the_structures_mesh": -0.21, "parting_Mo1–Cl2_Å": 2.53, "bonded": "Mo to 5 Mo; Cl to 1 Mo"}, "top": {"eV_against_the_top_on_the_structures_mesh": 0.0, "parting_Mo1–Cl2_Å": 3.24, "bonded": "Mo to 5 Mo; Cl to 1 Mo"}, "after": {"eV_against_the_top_on_the_structures_mesh": -0.07, "parting_Mo1–Cl2_Å": 3.69, "bonded": "Mo to 5 Mo; Cl to 2 Mo"}}, "at_the_top": {"bonds_to_the_slab_Å": {"Mo1–Mo(s)": [2.5, 2.54, 2.57, 2.57, 3.21], "Cl2–Mo(s)": [2.48]}, "own_bonds_Å": {"Mo1–N3": 2.24, "N3–H4": 1.02, "N3–H5": 1.03, "N3–H6": 1.02}, "bader_charge_e": -0.33, "bader_charges_e": {"Mo1": 0.25, "Cl2": -0.67, "N3": -1.09, "H4": 0.39, "H5": 0.41, "H6": 0.39}, "work_function_eV": {"clean": 4.15, "with_it": 3.32}, "d_band_centre_of_the_bonded_atoms_when_clean_eV": -0.33, "largest_move_of_a_slab_atom_Å": 0.13, "wavenumbers_cm-1": "45i 45 62 87 101 133 136 164 231 380 541 575 1156 1583 1591 3308 3417 3450", "structure_Å": "Mo1 0.00 0.00 1.16; Cl2 2.21 -2.19 2.08; N3 -0.03 -0.01 3.40; H4 0.19 0.90 3.81; H5 0.70 -0.68 3.69; H6 -0.93 -0.32 3.78; Mo(s) 0.00 0.03 -2.05; Mo(s) 1.50 1.53 -0.25; Mo(s) -1.53 -1.46 -0.25; Mo(s) -1.45 1.51 -0.21; Mo(s) 1.54 -1.52 -0.22"}}, "notes": ["In r²SCAN+rVV10, RPBE the top lies below the reactants or the products, so the barrier is only the rise to the higher of those."], "run_times": ["a search for a fragment's poses with the learned potential PET-MAD (114 atoms): 1,231 s on 16 vCPUs (Intel Xeon).", "a search for a step's saddles with the learned potential PET-MAD (114 atoms): 1,144 s on 16 vCPUs (Intel Xeon).", "rev-vdW-DF2 search for a saddle and its ends in our DFT code, with the learned potential PET-MAD choosing the steps, 2 runs (114 atoms): 705 to 1,247 s each on 16 vCPUs (AMD EPYC).", "rev-vdW-DF2 relaxation of a slab in our DFT code (108 atoms): 56 s on 16 vCPUs (AMD EPYC).", "rev-vdW-DF2 single point on a slab in our DFT code, with a search for lower electronic states, 3 runs (108 to 114 atoms): 31 to 1,487 s each on 16 vCPUs (AMD EPYC, Intel Xeon).", "r²SCAN+rVV10 single point on a slab in our DFT code, with a search for lower electronic states, 2 runs (108 to 114 atoms): 227 to 278 s each on 16 vCPUs (AMD EPYC).", "optB88-vdW single point on a slab in our DFT code, with a search for lower electronic states, 2 runs (108 to 114 atoms): 95 to 115 s each on 16 vCPUs (Intel Xeon).", "RPBE single point on a slab in our DFT code, with a search for lower electronic states, 2 runs (108 to 114 atoms): 122 to 156 s each on 16 vCPUs (Intel Xeon).", "searches for saddles and their ends with a learned potential, and not DFT (114 atoms): 26 s on one shared H100.", "rev-vdW-DF2 force constants of an adsorbate by finite differences in our DFT code (114 atoms): 2,385 s on 16 vCPUs (Intel Xeon)."]}